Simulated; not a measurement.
{"formula": "Rb4P2S6", "space_group": "P2_1/c", "property": "spin–orbit splittings at the band edges", "method": {"name": "r²SCAN with spin–orbit coupling", "program": "our DFT code", "known_error": "In our tests on 11 semiconductors with no atom heavier than tellurium, r²SCAN's split-off energies were typically 5% under the measured ones (in Carrier and Wei, arXiv:cond-mat/0403409), while its gaps are usually too narrow, and its spin splittings have had only one test against measurement (Sakano et al., arXiv:1205.3005)."}, "notes": ["The bands, and so the gap, were made self-consistent with spin–orbit coupling, with no atom moved.", "The crystal has an inversion, which with time reversal keeps every level twofold, so no band's spins are split.", "Coordinates of k are in the reciprocal axes of the conventional cell.", "The remaining notes are on the crystal's structure and ground state.", "The gap in r²SCAN+rVV10 is typically 20 to 30% too narrow, by our tests."], "structure": {"cell": {"a": 13.408, "b": 12.209, "c": 8.697, "beta": 92.32}, "sites": [["Rb", "4e", 0.0692, 0.1844, 0.3783], ["Rb", "4e", 0.2116, 0.6301, 0.7663], ["Rb", "4e", 0.3271, 0.569, 0.3428], ["Rb", "4e", 0.3957, 0.229, 0.2117], ["P", "4e", 0.069, 0.5016, 0.4281], ["P", "4e", 0.4302, 0.5363, 0.9406], ["S", "4e", 0.0317, 0.0603, 0.7193], ["S", "4e", 0.1036, 0.6637, 0.4207], ["S", "4e", 0.1749, 0.0897, 0.0438], ["S", "4e", 0.3152, 0.0626, 0.4959], ["S", "4e", 0.4153, 0.6902, 0.0264], ["S", "4e", 0.4537, 0.5394, 0.7114]], "relaxed_in": "r²SCAN+rVV10", "starting_structure": "a calculated one from the Materials Project"}, "values": {"r²SCAN_gap_without_the_coupling_eV": 3.37, "r²SCAN_gap_with_the_coupling_eV": 3.37, "valence_top_at": "near k = (0.17, 0, −0.5)", "conduction_bottom_at": "near k = (0.08, 0, 0.25)", "valence_spin_splitting_meV": 0, "valence_spin_splitting_coefficient_α_eV_Å": 0, "conduction_spin_splitting_meV": 0, "conduction_spin_splitting_coefficient_α_eV_Å": 0}, "ground_state": {"method": "r²SCAN+rVV10", "program": "our DFT code", "energy_above_hull_meV_per_atom": 0, "magnetic_order": "none"}, "notes_on_the_results": {"notes": ["Without the coupling, neither edge is a threefold level that lies clear of the other bands, so no split-off energy is given.", "The remaining notes are on the crystal's structure and ground state.", "An estimate puts this formula's other structure higher. It rests on a stored DFT result in VASP's r²SCAN, shifted by a fit to the scale of our DFT code's r²SCAN+rVV10. Only the shift depends on a structure that a learned potential relaxed."]}, "run_times": {"this_property": ["Our DFT code, r²SCAN single point, 2 runs (48 atoms): 13 s (12 k-points) and 22 s (36 k-points) on 16 vCPUs (AMD EPYC).", "Our DFT code, r²SCAN single point with band energies, 3 runs (48 atoms, 12 k-points): from 36 s (bands at 29 k-points) to 42 s (bands at 44 k-points) on 16 vCPUs (AMD EPYC), summing to 2.0 min.", "Our DFT code, r²SCAN+SOC single point with band energies (48 atoms, 12 k-points, with a search for the band edges over many further k-points): 64 s on 16 vCPUs (AMD EPYC).", "Together these used 58 vCPU-minutes."]}}